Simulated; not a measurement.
{"property": "migration barrier of a dopant or an impurity", "host": "ZnS", "host_structure": "zinc-blende", "guest": "B", "defect": "interstitial B", "charge": 3, "unpaired_electrons": 0, "choice_of_charge": "A rough first look in r²SCAN tried the charges +3, +1 and −1. This one was taken as the lowest of those over part of the gap. It needn't be the stable one at a given Fermi level.", "definition": "The highest point of the lowest path that was found on which the guest can travel without end in at least one direction, counted from the defect's lowest form (a form is a relaxed local minimum), at a fixed charge and spin. As for diffusion in equilibrium, the path needn't pass through that form, though a guest that starts there has to get out of it first. The guest may take a host atom's site while that atom stays beside it (within 3.3 Å for the lowest form, unless the path has a lower one, and about 4.7 Å on the way, or 0.3 Å more in the larger cell). It leaves out the energy to form the defect, and any trapping at others.", "method": "Plane-wave PAW DFT in our DFT code, on the host's r²SCAN lattice, with the supercell fixed and all atoms free. Forms were relaxed from many starts and joined by climbing-image elastic bands, in r²SCAN at 420 eV, in 64 sites with 2×2×2 k-points. The search then went on from its low forms and hops in 216 sites with one mean-value k-point. In all it took 128 relaxations and 72 bands in r²SCAN. r²SCAN's barrier is from single points on the deciding structures, at 520 eV with 2×2×2 k-points. HSE06's adds to each of those the change from r²SCAN to HSE06 in the 64-site cell, where both relaxed the forms and the bands. HSE06 had no search of its own. The barrier has no spin polarisation. Single points at 420 eV, with the searches' k-points, then tested the lowest form and the highest saddle against r²SCAN's triplet and, if that lay under 2.5 eV above, against a start with opposite spins. Warnings about magnetism can come from those. A charged cell has a uniform background, and no correction, which would nearly cancel in a barrier. There is no zero-point, thermal, spin–orbit or added dispersion term.", "known_errors": "Against measured barriers of interstitials, r²SCAN missed 13 in covalent semiconductors, mostly silicon, by 0.11 eV on average (at worst 0.75 too low); 5 of H, Li and He in TiO₂, SnO₂ and In₂O₃ by 0.42 eV on average (at worst 1.15 too low); and 10 loosely measured ones, most in nitrides, by 0.43 eV on average (at worst 1.15 too low). HSE06 did about as well. None was of a halogen or in HfO₂, ZrO₂ or Al₂O₃, and a measured barrier can include trapping or be along a harder direction. The search can miss a lower form or path. A second one, with other random starts and twice the effort, moved 3 of 97 barriers by over 0.1 eV. VASP, on the same structures, came within 0.02 eV of 18 r²SCAN barriers of closed-shell defects in hosts with a gap, on average, and 0.11 at worst.", "migration_barrier_eV": {"r2SCAN": 1.17, "HSE06": 1.3}, "r2SCAN_barrier_is_for_travel": "in all three dimensions", "directions": {"about": "These are r²SCAN's as relaxed, and those by extent count from form A. Directions and planes are in the conventional cell, and stand for their equivalents, which together may span more dimensions than one path does. All but the lowest had a lighter search, and so are upper bounds.", "r2SCAN_barriers_by_extent_of_travel_eV": {"in all three dimensions": 1.17}}, "path": {"about": "Structures and energies here are r²SCAN's as relaxed, before the final single points, and energies count from form A. A letter stands for all of a form's copies by symmetry, and a hop may be taken either way. Up to five of the lowest forms are listed, with those on the path. Other atoms than those named may lie well off their sites.", "forms": {"A": {"r2SCAN_energy_eV": 0.0, "is": "B between the sites. Nearest to the guest are 3 S at 1.83 Å."}, "B": {"r2SCAN_energy_eV": 0.13, "is": "B between the sites. Nearest to the guest are 4 S at 1.97 Å."}, "C": {"r2SCAN_energy_eV": 0.31, "is": "B on a site of Zn, with a displaced Zn atom 2.9 Å from it. Nearest to the guest are 4 S at 1.96 to 2.03 Å."}, "D": {"r2SCAN_energy_eV": 0.43, "is": "B 0.7 Å from a site of Zn, with a displaced Zn atom 3.0 Å from it. Nearest to the guest are 3 S at 1.85 to 1.88 Å."}, "E": {"r2SCAN_energy_eV": 0.9, "is": "B between the sites. Nearest to the guest are 2 S at 1.68 to 1.69 Å."}}, "hops": [{"hop": 1, "between": ["A", "D"], "largest_moves": "Zn by 2.1 Å and B by 1.9 Å", "r2SCAN_energies_along_it_eV": [0.0, 0.82, 0.9, 0.99, 1.14, 1.17, 0.76, 0.43], "is_the_highest": true}, {"hop": 2, "between": ["C", "D"], "largest_moves": "Zn by 3.7 Å and B by 0.6 Å", "r2SCAN_energies_along_it_eV": [0.31, 0.44, 0.57, 0.75, 0.85, 0.79, 0.6, 0.43]}], "a_sequence_of_hops_that_repeats": [1, 2, 2, 1], "at_the_highest_saddle": "Nearest to the guest are 2 S at 1.72 Å."}, "r2SCAN_as_relaxed_by_sites_in_the_supercell_eV": {"64": 1.17, "216": 1.17, "64, for the larger cell's form and saddle": 1.17}, "structures": {"about": "The cells are the host's r²SCAN ones. The atoms are those within 4.5 Å of the guest, in Å from it, as r²SCAN relaxed them. The saddle needn't lie beside the lowest form.", "space_group": "F-43m (216)", "conventional_cell_ang": [[5.389, 0.0, 0.0], [0.0, 5.389, 0.0], [0.0, 0.0, 5.389]], "supercell_ang": [[0.0, -16.167, 0.0], [-16.167, 0.0, 0.0], [0.0, 0.0, -16.167]], "lowest_form": ["B 0.00 0.00 0.00", "S 1.44 -0.80 0.80", "S -0.80 1.44 0.80", "S -0.80 -0.80 -1.44", "Zn 0.37 0.37 2.69", "Zn 0.36 -2.69 -0.37", "Zn -2.69 0.37 -0.37", "S 1.79 1.79 -1.80", "Zn 3.18 0.49 -0.49", "Zn 0.48 0.49 -3.18", "Zn 0.49 3.18 -0.49", "S -1.04 -1.04 3.75", "S -1.04 -3.75 1.03", "S -3.75 -1.03 1.03", "Zn -2.37 -2.37 2.37"], "highest_saddle": ["B 0.00 0.00 0.00", "S -1.14 0.38 -1.23", "S 1.23 0.38 1.14", "S -1.33 -2.24 1.33", "S 1.49 -2.32 -1.49", "Zn -0.09 1.88 2.74", "Zn -2.74 1.88 0.08", "Zn 0.07 -3.34 -0.07", "Zn 2.84 1.87 -0.19", "Zn 0.19 1.87 -2.84", "S -1.31 3.18 1.31", "S 1.41 3.17 -1.41", "Zn -2.75 -0.86 2.75", "Zn 2.85 -0.87 -2.85", "Zn 2.92 -1.17 2.80", "Zn -2.80 -1.17 -2.92", "S -4.01 0.41 1.30", "S -1.30 0.41 4.01", "S 1.41 0.41 -4.12", "S 4.12 0.41 -1.41"]}, "warnings_in_any_run_including_those_set_aside": {"cutoff_below_recommended": "The cutoff of 420 eV is below the recommended 500 eV.", "neb_end_point": "The first end point is at least 0.362 eV higher than another geometry on the same side of the energy maximum, so the barrier from this end point is underestimated.", "barrier_in_doubt": "Irregular forces or failed SCFs left it unclear whether the highest-energy image is a first-order saddle point.", "lost_moment": "An atom or the cell lost its initial magnetic moment."}, "run_times": ["a first look at one charge, with several r²SCAN relaxations side by side, in our DFT code (65 atoms): 638 s on 16 vCPUs (AMD EPYC).", "a stretch of the search, which is many r²SCAN relaxations and elastic bands, in our DFT code, 5 runs (65 to 217 atoms): 3,259 to 6,405 s each on 16 vCPUs (AMD EPYC).", "r²SCAN single point, in our DFT code, 2 runs (65 atoms): 45 s each on 16 vCPUs (AMD EPYC).", "r²SCAN single point, at the higher cutoff and on the finer mesh, in our DFT code, 3 runs (217 atoms): 272 to 348 s each on 16 vCPUs (AMD EPYC).", "relaxations in r²SCAN and then in HSE06, in our DFT code, 2 runs (65 atoms): 152 to 163 s each on 16 vCPUs (AMD EPYC).", "elastic bands in r²SCAN and then in HSE06, with their ends' relaxations, in our DFT code (65 atoms): 846 s on 16 vCPUs (AMD EPYC).", "HSE06 single point, in our DFT code (65 atoms): 134 s on 16 vCPUs (AMD EPYC).", "r²SCAN single points that test a closed shell against spin-polarised states, in our DFT code, 3 runs (65 to 217 atoms): 118 to 606 s each on 16 vCPUs (AMD EPYC)."]}